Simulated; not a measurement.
{"formula": "HfZr4C5", "space_group": "I4/mmm", "property": "surface energy and work function", "of": {"face": "(1 0 1)", "termination": "half a plane of C, with Zr at 0.33 Å, C at 0.66 Å, Zr at 0.99 Å, C at 1.32 Å and Hf at 1.64 Å beneath it as cut"}, "method": {"name": "r²SCAN on a slab", "program": "dft", "known_error": "In our r²SCAN tests, work functions were 0.2 eV too low on average and up to 0.7 (37 faces of 16 crystals), and five elements' mean surface energies within 21% of measurement; compounds' are untested."}, "notes": ["The surface stress is rough: in our test on one face of a metal, it went from 0.8 to 1.9 N/m with the mesh and the thickness.", "The cut leaves half of one plane on each side, and a face that ends in a whole plane can have very different values.", "The cut breaks 22.8 Zr–C (2.33 to 2.35 Å) and 5.1 Hf–C (2.35 Å) bonds per nm², for the two new faces together.", "The slab is bare and stoichiometric. A learned potential (PET-OMat) chose its cut and starting positions, from which r²SCAN relaxed it. A reconstruction may have been missed, and no other thickness was tried.", "The values leave out spin–orbit coupling."], "structure": {"cell": {"a": 3.321, "c": 23.494}, "sites": [["Hf", "2a", 0, 0, 0], ["Zr", "4e", 0, 0, 0.1998], ["Zr", "4e", 0, 0, 0.4006], ["C", "2b", 0, 0, 0.5], ["C", "4e", 0, 0, 0.099], ["C", "4e", 0, 0, 0.3002]], "relaxed_in": "r²SCAN", "starting_structure": "a calculated one from the Alexandria database", "slab": {"atoms": 80, "thickness_A": 13.2, "surface_cell": {"a": 6.64, "b": 11.98, "gamma": 98.0}}}, "values": {"surface_energy_J_per_m2": 3.63, "work_function_eV": 3.5, "tensile_surface_stress_averaged_over_directions_N_per_m": -0.1, "outer_atoms_move_out_from_slab_middle_A": {"C": -0.22}}, "ground_state": {"method": "r²SCAN", "program": "dft", "energy_above_hull_meV_per_atom": 3, "magnetic_order": "none"}, "notes_on_the_results": {"notes": ["Another cut of this face gives 3.8 J/m², as the mean of its two sides.", "Another cut of this face gives 3.62 J/m², as the mean of its two sides.", "Another cut of this face gives 3.6 J/m², as the mean of its two sides."]}, "run_times": {"this_property": ["The learned potential PET-OMat, first guess at the structure, which DFT may not use (10 atoms): 7 s on 4 vCPUs (Intel Xeon).", "The learned potential PET-OMat, screening and relaxations of candidate slabs, 3 runs (at most 112 atoms): from 24 s (1 face) to 3.5 min (14 faces) on 16 vCPUs, summing to 4.8 min.", "r²SCAN relaxation in a fixed cell (10 atoms, 121 k-points, cell with vacuum, 4 steps): 7 s on 4 vCPUs (AMD EPYC 9R45).", "r²SCAN single point, 3 runs (10 atoms): from 20 s (289 k-points, cell with vacuum) to 1.8 min (1,680 k-points) on 4 vCPUs (Intel Xeon), summing to 3.0 min.", "r²SCAN relaxation in a fixed cell, 5 runs (cell with vacuum): from 48 s (50 atoms, 32 k-points, 4 steps) to 7.3 min (80 atoms, 24 k-points, 6 steps) on 16 vCPUs (Intel Xeon), summing to 16 min.", "r²SCAN single point, 7 runs: from 48 s (10 atoms, 1,700 k-points) to 6.0 min (80 atoms, 45 k-points, cell with vacuum) on 16 vCPUs (Intel Xeon), summing to 20 min.", "Together these used 11 vCPU-hours.", "These runs were for 6 cuts of its faces together."]}}